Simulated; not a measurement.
{"formula": "K3HgNi2F9", "space_group": "P-3m1", "property": "band gap", "method": {"name": "HSE06, without phonons or spin–orbit coupling, but for the values that name the coupling", "program": "dft", "known_error": "In our tests on 44 magnetic insulators of 3d metals, HSE06 missed the measured gap, mostly an edge of absorption, by 0.7 eV on average, and was usually too wide."}, "notes": ["Excitations within a partly filled d shell can absorb light far below this gap.", "That is with the moments along c, and is only an estimate, since a magnet's band edges may be other states in the two methods.", "The remaining notes are on the crystal's structure and ground state.", "r²SCAN+U can choose the wrong magnetic order, or give one to a crystal that really has none."], "values": {"band_gap_eV": 4.52, "gap_type": "indirect, but nearly direct", "valence_top_at": "M", "conduction_bottom_at": "Γ", "least_direct_gap_eV": 4.54, "least_direct_gap_at": "Γ", "band_gap_with_spin_orbit_eV": 4.45, "sizes_of_the_largest_moments_within_atomic_spheres_μB": {"Ni": 1.74}}, "structure": {"cell": {"a": 5.848, "c": 7.369}, "sites": [["K", "1a", 0, 0, 0], ["K", "2d", "1/3", "2/3", 0.3155], ["Hg", "1b", 0, 0, 0.5], ["Ni", "2d", "1/3", "2/3", 0.8484], ["F", "3e", 0.5, 0, 0], ["F", "6i", 0.175, 0.825, 0.6902]], "relaxed_in": "r²SCAN+U (U = 2.4 eV on Ni)", "starting_structure": "a calculated one from the Alexandria database"}, "ground_state": {"method": "r²SCAN+U", "program": "dft", "energy_above_hull_meV_per_atom": 24, "band_gap_eV": 3.33, "band_gap_with_spin_orbit_eV": 3.26, "magnetic_order": "antiferromagnetic"}, "notes_on_the_results": {"notes": ["The gap with spin–orbit coupling is HSE06's, less the 0.07 eV that the coupling takes from the gap in r²SCAN+U on this structure."]}, "run_times": {"this_property": ["HSE06 single point with band energies (15 atoms, 36 k-points, bands at 3 k-points, spin-polarised): 99 s on 16 vCPUs (Intel Xeon)."]}}